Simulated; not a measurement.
{"formula": "TiAl3", "space_group": "I4/mmm", "property": "surface energy and work function", "of": {"face": "(1 1 2)", "termination": "TiAl3, with TiAl3 at 2.29 Å beneath it as cut"}, "method": {"name": "r²SCAN on a slab", "program": "dft", "known_error": "In our r²SCAN tests, work functions were 0.2 eV too low on average and up to 0.7 (37 faces of 16 crystals), and five elements' mean surface energies within 21% of measurement; compounds' are untested."}, "notes": ["The surface stress is rough: in our test on one face of a metal, it went from 0.8 to 1.9 N/m with the mesh and the thickness.", "The cut breaks 21.9 Al–Al (2.70 to 2.87 Å) and 21.9 Ti–Al (2.70 to 2.87 Å) bonds per nm², for the two new faces together.", "The slab is bare and stoichiometric. A learned potential (PET-OMat) chose its cut and starting positions, from which r²SCAN relaxed it. A reconstruction may have been missed, and no other thickness was tried."], "caution": "The crystal's structure or ground state is in some doubt; see the notes after the results.", "values": {"surface_energy_J_per_m2": 1.62, "work_function_eV": 4.21, "tensile_surface_stress_averaged_over_directions_N_per_m": 1.5, "outer_atoms_move_out_from_slab_middle_A": {"Al": {"least": 0.0, "greatest": 0.11}, "Ti": -0.08}}, "structure": {"cell": {"a": 3.824, "c": 8.562}, "sites": [["Ti", "2a", 0, 0, 0], ["Al", "2b", 0, 0, 0.5], ["Al", "4d", 0, 0.5, 0.25]], "relaxed_in": "r²SCAN", "starting_structure": "a calculated one from the Materials Project", "slab": {"atoms": 28, "thickness_A": 16.0, "surface_cell": {"a": 5.06, "b": 5.41, "gamma": 90.0}}}, "ground_state": {"method": "r²SCAN", "program": "dft", "energy_above_hull_meV_per_atom": 9, "magnetic_order": "none"}, "notes_on_the_results": {"notes": ["The remaining notes are on the crystal's structure and ground state.", "The crystal lies 9 meV per atom above another structure of this formula, in space group I4/mmm too but with its atoms arranged differently."]}, "run_times": {"this_property": ["The learned potential PET-OMat, first guess at the structure, which DFT may not use (4 atoms): 8 s on 4 vCPUs (Intel Xeon).", "The learned potential PET-OMat, screening and relaxations of candidate slabs, 3 runs (at most 112 atoms): from 22 s (1 face) to 96 s (13 faces) on 16 vCPUs (AMD EPYC), summing to 2.4 min.", "r²SCAN relaxation in a fixed cell, 2 runs (cell with vacuum, 4 steps): 19 s (16 atoms, 100 k-points) and 39 s (28 atoms, 56 k-points) on 4 vCPUs (AMD EPYC 9R45).", "r²SCAN relaxation in a fixed cell (16 atoms, 100 k-points, cell with vacuum, 5 steps): 20 s on 16 vCPUs (AMD EPYC).", "r²SCAN relaxation in a fixed cell (32 atoms, 40 k-points, cell with vacuum, 4 steps): 3 s on one H100 GPU.", "r²SCAN single point, 2 runs (cell with vacuum): 3 s (28 atoms, 110 k-points) and 4 s (32 atoms, 88 k-points) on one H100 GPU.", "r²SCAN single point, 5 runs: from 19 s (4 atoms, 3,190 k-points) to 36 s (8 atoms, 1,672 k-points) on 4 vCPUs, summing to 2.0 min.", "r²SCAN single point (16 atoms, 225 k-points, cell with vacuum): 19 s on 16 vCPUs (AMD EPYC).", "Together these used 61 vCPU-minutes and 10 s of an H100.", "These runs were for 4 cuts of its faces together."]}}